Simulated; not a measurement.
{"formula": "Ba2MgPd3Sb4", "space_group": "P-4m2", "property": "optical response and colour of a metal", "method": {"name": "r²SCAN+rVV10", "program": "dft", "known_error": "In our tests on 21 metals, its reflectance near 633 nm missed the measured one by 4 percentage points in the median, but by 19 to 28 in copper, TiN and AuAl₂, and in an earlier test by 38 in VN."}, "notes": ["The spectrum is that of independent particles, without local fields or spin–orbit coupling. The free electrons' damping isn't calculated, but taken as 0.1 eV. The transitions between bands are smeared by 0.1 eV, and their lifetimes, which would smooth peaks and dips, are left out.", "A reflectance is a flat surface's at normal incidence, and the colour is that of its mirror reflection in daylight. They and ε are means over polarisations. The film is free-standing and has that mean ε, and the sunlight is AM1.5G. The sphere is far smaller than the wavelength, and a value for a range is a mean over photon energy. The dip is the lowest clear local minimum from 390 to 750 nm, and its place is only rough.", "The lowest plasmon is taken as the first energy at which ε₁ rises through zero with an ε₂ under 2, or under 5 if that zero is sharp. The strongest peak of energy loss can lie far higher. Over 8 eV ε₁ often grazes zero, so the plasmon can be many eV wide, and another zero could have counted. Its energy hasn't been tested against measurement."], "structure": {"cell": {"a": 4.721, "c": 11.235}, "sites": [["Ba", "2g", 0, 0.5, 0.2552], ["Mg", "1a", 0, 0, 0], ["Pd", "1b", 0.5, 0.5, 0], ["Pd", "2g", 0, 0.5, 0.6187], ["Sb", "1c", 0.5, 0.5, 0.5], ["Sb", "1d", 0, 0, 0.5], ["Sb", "2g", 0, 0.5, 0.8613]], "relaxed_in": "r²SCAN+rVV10", "starting_structure": "a calculated one from the Alexandria database"}, "values": {"unscreened_plasma_energy_of_free_electrons_eV": 3.55, "least_unscreened_plasma_energy_over_polarisations_eV": 2.22, "polarisation_of_plasmon_and_onset": "across c", "lowest_plasmon_eV": 11.93, "interband_onset_eV": null, "reflectance_percent": {"450 nm": 35, "550 nm": 31, "633 nm": 33, "650 nm": 35}, "permittivity_at_633_nm": {"ε1": 1.1, "ε2": 5.8}, "dip_in_reflectance": {"wavelength_nm": 520, "reflectance_percent": 29}, "interband_ε2": {"0.5 eV": 63, "0.75 eV": 31, "1 eV": 22, "1.25 eV": 13, "1.5 eV": 7.7, "2 eV": 5.6, "3 eV": 10, "5 eV": 7.6}, "colour_CIELAB": {"L*": 62, "a*": 5, "b*": -6, "C*": 8}, "sunlight_absorbed_by_an_opaque_piece_percent": 50, "daylight_through_a_10_nm_film_percent": 52, "width_of_hyperbolic_range_eV": 0.0, "absorption_of_a_small_sphere_in_water_um2_per_um3": {"400 to 700 nm": 18, "700 to 1350 nm": 12}, "mean_interband_ε2_from_800_to_2500_nm": 24}, "ground_state": {"method": "r²SCAN+rVV10", "program": "dft", "energy_above_hull_meV_per_atom": 15, "magnetic_order": "none"}, "notes_on_the_results": {"notes": ["The free electrons' plasma energy is 3.55 eV (4.0 across c and 2.2 along c). The plasmon is given for light polarised across c, where the crystal conducts best. That polarisation's ε₁ first rises through zero at 2.02 eV, but with an ε₂ of 6.2 that is too damped to count as a plasmon. The lowest zero that is sharp, or has little loss, is the plasmon at 11.93 eV.", "Up to 8 eV, the mean ε₂ of the transitions between bands has a local peak of 11 at 3.2 eV. For light polarised across c, the ε₂ of the transitions between bands is already over 1 at 0.3 eV, the lowest energy that is looked at, so no onset is given. A clear window, in which it stays under 1 just above the plasmon, is looked for only where the plasmon lies under 5 eV.", "At 633 nm, by axis, ε is −0.86 + 6.4i across c and 5.0 + 4.7i along c. Depending on the polarisation, it reflects 38% across c and 24% along c, a contrast of 14 points.", "Between 0.5 and 5 eV, a small sphere of it in water absorbs with its most prominent peak at 1.90 eV, where its cross-section for each volume is 23 μm² per μm³ and ε is −1.6 + 6.8i for the polarisation that absorbs most. By 5 eV that cross-section has risen further, to 58. The sphere's plasmon needs ε₁ near −3.5 and a small ε₂.", "From 4.71 eV to 5.19 eV, ε₁ is negative for one polarisation and positive for another, and that is the widest of several such stretches. But to count as hyperbolic it has to be larger in size than ε₂ in both, and no such range is 0.05 eV wide. Within that stretch it comes nearest at 4.89 eV, where ε is 0.40 + 7.6i across c and −0.45 + 8.3i along c."]}, "run_times": {"this_property": ["r²SCAN+rVV10 single point with independent-particle optics (10 atoms, 256 k-points, 128-point k-mesh for the optics, 168 bands, k·p interpolation between the k-points): 2.2 min on 4 vCPUs (AMD EPYC)."]}}